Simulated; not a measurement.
{"formula": "NiTa8C4S8", "space_group": "R-3m", "property": "Bader charges", "method": {"name": "r²SCAN, with Bader's analysis of the density", "program": "our DFT code", "known_error": "In our tests on over 100 crystals, our DFT code's and VASP's mean charges of an element differed by 0.01 e in the median, and by about 0.3 e at most, in perchlorates, where our DFT code's match a calculation with all the electrons."}, "notes": ["Sites are numbered by element in the order of the structure's list, and are given only where an element's atoms differ by 0.05 e or more.", "A Bader charge is not an oxidation state: in a salt it's usually smaller, and in an alloy it also counts how the atoms share the space.", "Our own script averages the atoms' charges, and gives any maximum of the density on a bond between two like atoms of a non-metal or metalloid to those atoms.", "Electrons between the atoms, as in an electride, count as an atom's unless the density has a maximum there.", "The values leave out spin–orbit coupling.", "The remaining notes are on the crystal's structure and ground state.", "r²SCAN can give a metal moments that are too large, or that the real one lacks, and can choose the wrong order."], "structure": {"cell": {"a": 6.609, "c": 25.504}, "sites": [["Ni", "3a", 0, 0, 0], ["Ta", "6c", 0, 0, 0.1221], ["Ta", "18h", 0.1632, 0.8368, 0.2119], ["C", "3b", 0, 0, 0.5], ["C", "9d", 0.5, 0, 0.5], ["S", "6c", 0, 0, 0.2757], ["S", "18h", 0.1664, 0.8336, 0.6087]], "relaxed_in": "r²SCAN", "starting_structure": "a calculated one from the Materials Project"}, "values": {"mean_charges_e": {"Ni": 0.83, "Ta": 1.9, "C": -2.05, "S": -0.98}, "charges_of_unlike_sites_e": {"S1": -0.94, "S2": -0.99}, "mean_basin_volumes_Å3": {"Ni": 10.4, "Ta": 11.5, "C": 11.9, "S": 21.5}}, "ground_state": {"method": "r²SCAN", "program": "our DFT code", "energy_above_hull_meV_per_atom": 18, "magnetic_order": "ferromagnetic"}, "run_times": {"this_property": ["Our DFT code, r²SCAN single point with Bader charges (21 atoms, 338 k-points, spin-polarised): 63 s on 16 vCPUs (AMD EPYC)."]}}